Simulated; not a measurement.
{"formula": "CrAlB4", "space_group": "Immm", "property": "magnetic ground state among collinear orders", "method": {"name": "r²SCAN", "program": "dft", "known_error": "On metals of V to Ni other than oxides and halides in our tests, it told rightly whether a magnet has a net moment or is an antiferromagnet in 82 of 96, made strong magnets' net moments 14% too large on average, and gave moments to 13 of 22 that have no magnetic order. Its competing phases and elements may have used any of our builds. Put on one zero, their energies agreed within 0.13 meV per atom in nine of ten, but about one magnetic run in fifty ended in another state."}, "notes": ["The moments are spins alone, and a site's is that within a sphere whose radius is about 0.4 of its atom's shortest bond.", "r²SCAN puts the magnetic metals Cr, Fe and Co too low in energy beside many of their compounds, so one that has been made can seem unstable, most of all where that element is among its competing phases.", "Plain r²SCAN's moments in the antiferromagnetic metals that we tested were about right where the measured ones are large, but 1 to 2 μB too high where those are about 2 μB or less. Plain r²SCAN also gives moments, small or large, to many metals that have no magnetic order."], "caution": "Some of these results are doubtful; see the notes after them.", "structure": {"cell": {"a": 2.99, "b": 5.128, "c": 6.331}, "sites": [["Cr", "2a", 0, 0, 0], ["Al", "2c", 0.5, 0.5, 0], ["B", "8l", 0, 0.3335, 0.2469]], "relaxed_in": "r²SCAN", "starting_structure": "a calculated one from the Alexandria database"}, "values": {"magnetic_order": "antiferromagnetic", "kind_of_order_is_decided_in_this_method": true, "net_moment_μB_per_formula_unit": 0.0, "site_moments_μB": {"Cr": [2.12, -2.12]}, "list_of_orders": [{"order": "the ground state's order (spins opposed in none of the Cr–Cr pairs at 2.96 Å, all at 4.33 Å and none at 5.11 Å)", "energy_meV_per_magnetic_atom": -46}, {"order": "spins opposed in half of the Cr–Cr pairs at 2.96 Å, 3/4 at 4.33 Å and none at 5.11 Å", "energy_meV_per_magnetic_atom": -1.7}, {"order": "parallel spins (1.5 μB on Cr)", "energy_meV_per_magnetic_atom": 0}, {"order": "spins opposed in all of the Cr–Cr pairs at 2.96 Å, half at 4.33 Å and all at 5.11 Å (1.7 μB on Cr)", "energy_meV_per_magnetic_atom": 19.4}]}, "ground_state": {"method": "r²SCAN", "program": "dft", "energy_above_hull_meV_per_atom": 31}, "notes_on_the_results": {"notes": ["By their coarse meshes of k-points, the list's energies can be several meV off.", "Spins are parallel out to 2.99 Å, and opposed in all of the Cr–Cr pairs at 4.34 Å and in none at 5.13 Å. The spins form alternating (001) layers, 3.2 Å apart.", "This is the lowest state found from 13 collinear starts. The list's distances and energies, per Cr, are from rougher runs with fewer k-points, on the structure relaxed from parallel spins. With the two compared states relaxed and with the full k-points, this state lies 62 meV per Cr below parallel spins. The list leaves out further states, from +23 up."]}}